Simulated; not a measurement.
{"formula": "Cs2RbBiCl6", "space_group": "P2_1/c", "property": "relaxed structure and formation energy", "method": {"name": "r²SCAN+rVV10", "program": "dft"}, "notes": ["A learned potential took the relaxation's first steps, and DFT finished it. No distortion of lower symmetry was looked for, except any that an order of spins or orbitals brings, so the crystal may be unstable against one.", "The values with spin–orbit coupling rest on a further run, with no atom moved. All the others leave it out. In our tests on four compounds of Pb, formation energies lay 0.12 eV per atom below measured enthalpies on average without the coupling, and 0.03 below with it.", "The hull is built from a list of measured and predicted phases of these elements, in the same method. Most of those were relaxed by a learned potential and then loosely by DFT, which in a few left the potential's cell as it was.", "Without spin–orbit coupling, which lowers free atoms of Tl, Pb, Bi and Po, the cohesive energy is too high.", "A label such as Cl1 counts that element's sites, in the structure's order.", "The formation energy is relative to bcc Cs, bcc Rb, rhombohedral Bi and Cl₂ molecules.", "Without spin–orbit coupling, the gap in r²SCAN+rVV10 of a compound of Pb, Bi or Po can be far wider than the real one, as it is in PbTe and Bi₂Te₃.", "With spin–orbit coupling a gap in r²SCAN+rVV10 is usually too narrow, so it needn't be nearer the real one than the gap without."], "caution": "Some of these results are doubtful; see the notes after them.", "structure": {"cell": {"a": 7.621, "b": 8.342, "c": 13.735, "beta": 124.2}, "sites": [["Cs", "4e", 0.2802, 0.0752, 0.7519], ["Rb", "2a", 0, 0, 0], ["Bi", "2d", 0.5, 0, 0.5], ["Cl", "4e", 0.1834, 0.0229, 0.2689], ["Cl", "4e", 0.2431, 0.671, 0.0399], ["Cl", "4e", 0.3791, 0.219, 0.0459]], "relaxed_in": "r²SCAN+rVV10", "before_relaxation": {"source": "a calculated one from the Alexandria database", "space_group": "P2_1/c", "cell": {"a": 8.042, "b": 8.419, "c": 14.059, "beta": 124.82}, "sites": [["Cs", "4e", 0.269, 0.0628, 0.7497], ["Rb", "2a", 0, 0, 0], ["Bi", "2d", 0.5, 0, 0.5], ["Cl", "4e", 0.1792, 0.0318, 0.2732], ["Cl", "4e", 0.2697, 0.6815, 0.0453], ["Cl", "4e", 0.378, 0.2291, 0.0534]]}}, "values": {"formation_energy_eV_per_atom": -1.945, "energy_above_hull_meV_per_atom": 21, "cohesive_energy_eV_per_atom": 3.23, "band_gap_eV": 4.47, "gap_is_direct": false, "least_direct_gap_eV": 4.51, "density_g_per_cm3": 3.55, "volume_Å3_per_atom": 36.11, "magnetic_order": "none", "formation_energy_with_spin_orbit_eV_per_atom": -1.9, "band_gap_with_spin_orbit_eV": 3.36, "least_direct_gap_with_spin_orbit_eV": 3.38, "dimensions_of_bonding": 3, "is_polar": false, "nearest_neighbours_Å": {"Bi–Cl": 2.71, "Rb–Cl": 3.13, "Cs–Cl": 3.44}, "neighbours": {"Cs": "8 Cl at 3.44 to 3.86 Å [1 more Cl at 4.33 Å]", "Rb": "6 Cl (2 at 3.13, 2 at 3.17 and 2 at 3.18 Å) [RbCl₆ octahedron, angles 85 to 95°]", "Bi": "6 Cl (2 at 2.71 and 4 at 2.72 Å) [BiCl₆ octahedron]", "Cl1": "1 Bi at 2.71 Å, 1 Rb at 3.13 Å and 2 Cs at 3.47 and 3.48 Å", "Cl2": "1 Bi at 2.72 Å, 1 Rb at 3.18 Å and 3 Cs (1 at 3.44, 1 at 3.77 and 1 at 3.83 Å)", "Cl3": "1 Bi at 2.72 Å, 1 Rb at 3.17 Å and 3 Cs (1 at 3.52, 1 at 3.73 and 1 at 3.86 Å)"}, "lowest_mixture_of_other_formulas": [{"formula": "Cs3BiCl6", "space_group": "P4_2/m", "share_of_atoms": 0.667, "formation_energy_eV_per_atom": -1.982, "structure_is_from": "our own calculations"}, {"formula": "Rb3BiCl6", "space_group": "P2_1/c", "share_of_atoms": 0.333, "formation_energy_eV_per_atom": -1.933, "structure_is_by_analogy": true}], "energy_above_that_mixture_meV_per_atom": 21}, "notes_on_the_results": {"notes": ["Learned potentials relaxed some other structures of this formula and put them higher, and DFT didn't calculate them, so one may still be lower.", "No moments survive from a start with parallel spins.", "The band gap is indirect, from the zone-boundary point k = (0, 0.5, 0.5) to the zone-boundary point k = (0.5, 0, −1). The least direct gap lies at the zone-boundary point k = (0.5, 0, −1). Here k is in the reciprocal axes of the conventional cell."], "on_the_method": {"known_error": "On compounds with a large volume per atom in our tests, it missed measured formation enthalpies by 0.06 eV per atom and volumes by 1.7% on average. Its competing phases and elements may have used any of our builds. Put on one zero, their energies agreed within 0.13 meV per atom in nine of ten, but about one magnetic run in fifty ended in another state."}}, "run_times": {"relaxation_and_ground_state": ["The learned potential PET-MAD, first guess at the structure, which DFT may not use (20 atoms): 12 s on 4 vCPUs (AMD EPYC).", "r²SCAN+rVV10 single point (20 atoms, 18 k-points, spin-polarised): 13 s on 16 vCPUs (Intel Xeon).", "r²SCAN+rVV10 single point (20 atoms, 12 k-points): 35 s on 4 vCPUs (Intel Xeon).", "r²SCAN+rVV10 relaxation, 2 runs (20 atoms): 11 s (60 k-points, 2 steps) and 15 s (18 k-points, 6 steps) on 16 vCPUs.", "r²SCAN+rVV10 single point with band energies, 2 runs (20 atoms, 18 k-points): 26 s (bands at 48 k-points) and 36 s (bands at 57 k-points) on 16 vCPUs (Intel Xeon).", "r²SCAN+rVV10+SOC single point with band energies, 2 runs (20 atoms, 12 k-points): 11 s (bands at 9 k-points) and 44 s (with a search for the band edges over many further k-points) on 16 vCPUs.", "Together these used 45 vCPU-minutes."]}}